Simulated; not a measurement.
{"formula": "Ag2Mo3Te3O16", "space_group": "C2", "property": "elastic stiffness", "method": {"name": "r²SCAN, from the stresses under small strains with the atoms relaxed, at 0 K", "program": "dft", "known_error": "In our tests of r²SCAN on semiconductors and insulators without moments, the bulk modulus was typically 6% from the measured one (167 crystals), and the shear modulus 4%, mostly too high (57)."}, "notes": ["The values leave out spin–orbit coupling.", "The remaining notes are on the crystal's structure and ground state.", "r²SCAN puts Cu's and Ag's filled d levels too high, so such a compound's gap is typically 0.8 to 1.5 eV too narrow, and can close."], "caution": "Some of these results are doubtful; see the notes after them.", "structure": {"cell": {"a": 10.342, "b": 11.291, "c": 7.426, "beta": 127.8}, "sites": [["Ag", "2a", 0, 0, 0], ["Ag", "2b", 0, 0.4382, 0.5], ["Mo", "2a", 0, 0.5311, 0], ["Mo", "4c", 0.2258, 0.6935, 0.4706], ["Te", "2b", 0, 0.942, 0.5], ["Te", "4c", 0.2256, 0.7764, 1.0007], ["O", "4c", 0.0297, 0.6843, 0.8385], ["O", "4c", 0.0547, 0.4366, 0.8721], ["O", "4c", 0.0649, 0.2036, 0.3521], ["O", "4c", 0.1077, 0.9186, 0.8387], ["O", "4c", 0.161, 0.8304, 0.5577], ["O", "4c", 0.1973, 0.5911, 0.6166], ["O", "4c", 0.2141, 0.5794, 0.2598], ["O", "4c", 0.2323, 0.8232, 0.246]], "relaxed_in": "r²SCAN", "starting_structure": "a measured one from the Crystallography Open Database"}, "values": {"bulk_modulus_GPa": null, "shear_modulus_GPa": null, "young_modulus_GPa": null, "poisson_ratio": null, "elastically_stable": null, "elastic_constants_GPa": null, "density_g_per_cm3": 5.54}, "ground_state": {"method": "r²SCAN", "program": "dft", "energy_above_hull_meV_per_atom": 8, "magnetic_order": "none"}, "notes_on_the_results": {"notes": ["A strain of about 1% moves atoms by up to 0.35 Å, too far for the stresses to be taken as linear in it, so there are no reliable elastic constants. The crystal is very soft along that motion, or unstable. Atoms of the site Ag1, counting that element's sites in the structure's order, move furthest, one of them roughly along [101], under the strain ε₂ = +1%, ε₄ = −1.5% (x along a and y in the plane of a and b).", "A linear fit to the stresses all the same gives, in GPa, C₁₁ = 57.0, C₁₂ = 28.2, C₁₃ = 26.9, C₂₂ = 54.9, C₂₃ = 17.8, C₃₃ = 63.0, C₄₄ = 16.0, C₅₅ = 26.3, C₆₆ = 17.6, C₁₅ = −5.8, C₂₅ = −0.1, C₃₅ = −5.4, C₄₆ = 9.0 (atoms relaxed under strains of about 1%, x along a and y in the plane of a and b). Hill's mean of those gives a bulk modulus of 35.3 GPa and a shear modulus of 16.9 GPa. These numbers may be far off, and don't count as results."]}, "run_times": {"this_property": ["r²SCAN relaxation in a fixed cell for the elastic constants, 8 runs (24 atoms, 60 k-points): from 31 s (7 steps) to 2.1 min (11 steps) on 16 vCPUs (AMD EPYC), summing to 10 min."]}}